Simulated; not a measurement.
{"formula": "NpBr3", "space_group": "P6_3/m", "property": "infrared spectrum", "method": {"name": "r²SCAN+rVV10, from the harmonic vibrations at Γ and the Born charges, with those charges from Berry phases, and with the electronic permittivity in HSE06", "program": "dft", "known_error": "In our tests of r²SCAN on 200 measured infrared and Raman lines of 41 crystals, half of the frequencies were within 1.6% and nine in ten within 7%, soft ones worst, but no intensity was compared with a measurement; none of those tests was on a magnet."}, "notes": ["Only a few kinds of bond are examined in naming a mode's motion, so it may also stretch others.", "The magnetic order has less symmetry than the atoms, and the modes are averaged over its domains, so any splitting that it causes is left out.", "The lines are at their harmonic, transverse frequencies. Stability away from Γ wasn't calculated. Intensities are areas, averaged over directions and for a mole of the formula as it's written. A relative one has the largest as 100, and is null where symmetry forbids the line. Brackets give the direction of the field that is absorbed. Only the main shares of the kinetic energy are given.", "The values leave out spin–orbit coupling.", "The remaining notes are on the crystal's structure and ground state.", "A partly filled 5f shell has several states in r²SCAN, and a calculation can end in one that is up to 0.1 eV per atom above the lowest, with another gap and another ranking of the magnetic orders.", "The ground state's moments on neptunium are the spins alone, without the orbital moments that spin–orbit coupling brings. The real moments on neptunium, and their order, may be quite different, or they may vanish.", "r²SCAN puts the filled 5f levels of neptunium too high and the empty ones too low, so the real gap may be much wider than r²SCAN's, as it was by 1.5 to 2 eV in our tests of three dioxides.", "With spin–orbit coupling a gap in r²SCAN+rVV10 is usually too narrow, so it needn't be nearer the real one than the gap without.", "r²SCAN+rVV10 can choose the wrong magnetic order, or give one to a crystal that really has none."], "caution": "Some of these results are doubtful; see the notes after them.", "values": {"infrared_active_lines": 3, "strongest_line_cm-1": 105, "its_intensity_km_per_mol": 218, "total_intensity_km_per_mol": 433, "highest_polar_longitudinal_frequency_cm-1": 164, "lines": [{"frequency_cm-1": 64, "symmetry": "Bg", "relative_intensity": null, "raman_active": false, "kinetic_energy": "Np 91%"}, {"frequency_cm-1": 69, "symmetry": "E2g", "relative_intensity": null, "raman_active": true, "kinetic_energy": "Np 64%, Br 36%"}, {"frequency_cm-1": 78, "symmetry": "Bu", "relative_intensity": null, "raman_active": false, "kinetic_energy": "Br 100%"}, {"frequency_cm-1": 105, "symmetry": "E1u (⊥ c)", "relative_intensity": 100, "raman_active": false, "kinetic_energy": "Br 56%, Np 44%", "motion": "stretches Np–Br"}, {"frequency_cm-1": 108, "symmetry": "Au (∥ c)", "relative_intensity": 77, "raman_active": false, "kinetic_energy": "Np 50%, Br 50%", "motion": "stretches Np–Br"}, {"frequency_cm-1": 112, "symmetry": "E2u", "relative_intensity": null, "raman_active": false, "kinetic_energy": "Br 100%"}, {"frequency_cm-1": 115, "symmetry": "Ag", "relative_intensity": null, "raman_active": true, "kinetic_energy": "Br 100%"}, {"frequency_cm-1": 123, "symmetry": "E2g", "relative_intensity": null, "raman_active": true, "kinetic_energy": "Br 65%, Np 35%", "motion": "stretches Np–Br"}, {"frequency_cm-1": 123, "symmetry": "E1g", "relative_intensity": null, "raman_active": true, "kinetic_energy": "Br 100%"}, {"frequency_cm-1": 132, "symmetry": "E1u (⊥ c)", "relative_intensity": 22, "raman_active": false, "kinetic_energy": "Br 94%"}, {"frequency_cm-1": 138, "symmetry": "Ag", "relative_intensity": null, "raman_active": true, "kinetic_energy": "Br 100%"}, {"frequency_cm-1": 140, "symmetry": "E2g", "relative_intensity": null, "raman_active": true, "kinetic_energy": "Br 99%"}, {"frequency_cm-1": 146, "symmetry": "Bg", "relative_intensity": null, "raman_active": false, "kinetic_energy": "Br 91%", "motion": "stretches Np–Br"}, {"frequency_cm-1": 166, "symmetry": "Bu", "relative_intensity": null, "raman_active": false, "kinetic_energy": "Br 100%", "motion": "stretches Np–Br"}]}, "structure": {"cell": {"a": 7.901, "c": 4.406}, "sites": [["Np", "2c", "1/3", "2/3", 0.25], ["Br", "6h", 0.3845, 0.0852, 0.25]], "relaxed_in": "r²SCAN+rVV10", "starting_structure": "a measured one from the Crystallography Open Database"}, "ground_state": {"method": "r²SCAN+rVV10", "program": "dft", "energy_above_hull_meV_per_atom": 0, "magnetic_order": "antiferromagnetic", "kind_of_order_is_decided_in_this_method": false}, "notes_on_the_results": {"notes": ["The field's k-mesh was a little too coarse. So HSE06's response is corrected by half of the change that PBEsol+U shows from that mesh to a converged one, since HSE06's electronic permittivity changed by about that share in our tests. Uncorrected, the mean electronic permittivity is 4.46. In our tests HSE06's electronic permittivity was 5% below the measured one in MnO, and 7 to 25% below PBEsol+U's in four oxides.", "By symmetry, the optical modes are 2Ag + E1g + 3E2g, seen in Raman spectra alone; Au + 2E1u, seen in infrared spectra alone; and 2Bg + 2Bu + E2u, seen in neither.", "The Born charges, as means over directions and each element's atoms, are 4.07 for Np and −1.36 for Br. A line's dipole needn't follow from the mean Born charges, since their principal values run from −1.85 to −0.71 for Br.", "The remaining notes are on the crystal's structure and ground state.", "In its magnetic order, a distortion shifts atoms by up to 0.04 Å, which is averaged out in the structure that is given.", "Its orders lie further apart than couplings of spins could put them, mostly by their fillings of the 5f orbitals, so the order is in doubt."]}, "run_times": {"this_property": ["r²SCAN+rVV10 finite-difference Γ-point phonons with their ground state (16 atoms, 36 k-points, spin-polarised): 28 min on 16 vCPUs (AMD EPYC).", "r²SCAN+rVV10 single point with Berry-phase polarisation, 9 runs (16 atoms, 4×4×4 k-mesh, spin-polarised): 59 s to 4.6 min each on 16 vCPUs, summing to 32 min.", "HSE06 single point (16 atoms, 12 k-points, spin-polarised): 3.6 min on 16 vCPUs (AMD EPYC).", "HSE06 DFPT permittivity and Born charges with their ground state (16 atoms, 12 k-points, spin-polarised): 42 min on 32 vCPUs (Intel Xeon).", "PBEsol+U single point, 4 runs (16 atoms, spin-polarised): from 20 s to 32 s (both of those: 18 k-points) on 4 vCPUs, summing to 1.7 min.", "PBEsol+U single point, 2 runs (16 atoms, spin-polarised): 13 s (96 k-points) and 46 s (18 k-points) on 16 vCPUs (AMD EPYC).", "PBEsol+U search for the lowest filling of the orbitals, 2 runs (16 atoms, 9 k-points, spin-polarised, light settings): 5 to 79 s each on 4 vCPUs (AMD EPYC).", "PBEsol+U single point with band energies, 2 runs (16 atoms, 96 k-points, spin-polarised): 25 s (bands at 55 k-points) and 37 s (bands at 35 k-points) on 16 vCPUs.", "PBEsol+U DFPT permittivity and Born charges with their ground state, 2 runs (16 atoms, spin-polarised): 2.4 min (12 k-points) and 4.6 min (18 k-points, 144-point k-mesh for the field's response in a reduced basis) on 16 vCPUs (AMD EPYC).", "Together these used 42 vCPU-hours."]}}